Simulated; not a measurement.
{"property": "capture of carriers at a defect's level", "host": "monoclinic HfO₂", "formula": "HfO2", "space_group": "P2_1/c", "defect": "C on a site of O next to Lu on a site of Hf", "symbol": "C_O–Lu_Hf", "level": "(+3/+2)", "lies_on": "site 2 of O's 2 kinds (3 Hf at a mean 2.08 Å in the crystal)", "series": ["Capture at the levels of C_O–Lu_Hf in monoclinic HfO₂", "Capture at the (+3/+2) level of C_O in monoclinic HfO₂, alone and with a neighbouring defect", "Capture at the (+3/+2) level of Lu_Hf in monoclinic HfO₂, alone and with a neighbouring defect"], "method": "Every value is calculated by DFT, and not measured, in our plane-wave PAW DFT code. Each is under its method's name: the screened hybrid HSE06; DD-r²SCAN, which is r²SCAN with a share of 1/ε∞ = 0.22 of unscreened exact exchange; the middle-range hybrid HISS; or plain r²SCAN, whose gap is too narrow. The cell has 144 sites, on r²SCAN's lattice, with one mean-value k-point and smooth cutoffs centred on 510 eV (HSE06 and HISS) and 540 eV (DD-r²SCAN and r²SCAN). Each charge's start came from a search of many sites, shapes and spins in r²SCAN and HSE06, on an earlier build. HSE06 relaxed those starts. To find two states that a downhill path joins, one charge's structure is then given the other charge and relaxed. Each method relaxed both states at those spins, and followed each along the line through the minima, with closed shells kept unpolarised. Lower electronic states were searched for at both minima's structures, and not at the other points. The points take a looser SCF tolerance than the default, which moved a test's energy by under 0.2 meV. Where the carrier leaves its orbital on the defect, the difference of the two curves is extended as a straight line. Levels have Kumagai and Oba's correction (Phys. Rev. B 89, 195205), and count from that method's own band edges. The ions beyond the cell are added, as a second vibration that a point charge displaces, to the relaxation energies, Huang–Rhys factors, light, barriers and cross-sections. Cross-sections follow Alkauskas, Yan and Van de Walle (Phys. Rev. B 90, 075202), on each method's anharmonic curves. All take HSE06's electron–phonon coupling with the bands within 26 meV of the edge, uncorrected for the cell's charge, and a point charge's Sommerfeld factor at HSE06's harmonic mean mass. That analysis is by our own code. There is no spin–orbit coupling, dispersion term, vibrational entropy or narrowing of the gap by vibrations.", "lab_check": {"result": "This kind missed most of the marks that were set before it was compared with measurements. Only its levels passed. The figures are HSE06's, mostly for Si, Ge and GaN, and no gate oxide or silicon nitride was checked.", "levels": "Passed in HSE06 and DD-r²SCAN, and missed in the other two. 55 of 57 were found, and missed by 0.13 eV on average (10% of the gap), and by up to 0.67. DD-r²SCAN's missed by 0.13, HISS's by 0.18 and r²SCAN's by 0.28. Differences within a host missed by 0.14 eV, which is 90% of their mean size, though those over 0.2 eV had the right sign in 93% of pairs. The only three in oxides (Ga₂O₃ and ZnO) were all about 0.4 eV too shallow (34 to 71% of their depth). HSE06's gaps of GaN and AlN are 8% too narrow, and the other hybrids' 5 to 16% too wide. Oxides' gaps may be further off.", "relaxation_energies": "Missed. 20 were too large by 0.17 eV on average (53% of the measured mean), as an offset and not a factor, and the other hybrids' were larger still. In GaN about 0.07 eV of that comes from how the measured ones are defined. Changes within a host were good to 28%, and those over 0.1 eV had the right sign in 96% of pairs. Ten phonon energies were 37% too low, largely as they leave out the ions beyond the cell.", "light": "Missed. All 16 energies were too low, by 0.45 eV on average (17%; DD-r²SCAN's missed by 12% and HISS's by 11%) and by up to 1.3 in ZnO, though changes over 0.2 eV within a host all had the right sign. Ten widths in GaN were within 11% on average, but their order was unreliable.", "cross_sections": "Missed badly. 30 of 44 got a value. The 16 that release under three times their relaxation energy were off by a median factor of 10, and by up to 10⁵. The other 14 were off by a median factor of about 6,000, and by up to 10¹⁰ or more, nearly all too low, as were all 7 at attractive centres.", "barriers": "Missed. The cross-sections' own had a value for only 11, which missed by 0.02 eV on average, or as much as their size. Of the 16 classical barriers on the curves, 8 were under 0.1 eV, and the rest were 0.12 to 2.3 eV. So a high barrier or a small cross-section here doesn't show that the real capture is slow."}, "known_error": "A random sample, of 69 levels of 25 defects, was repeated in HSE06 in a cell about twice as large, at one k-point. In gaps over 2 eV the levels moved by 0.3% of the gap on average, the relaxation energies by 1.5% of their mean and the barriers by 5% of theirs. In narrower gaps those were 1.3%, 7% and 27%, the last mostly in a few cases. Cross-sections typically moved under twofold, but at worst by over 10⁵ (in Ge). By the later, fuller set of those repeats, about one in nine distances between the minima, and one in seven Huang–Rhys factors, moved by 10% or more. Searching 26 crossings in all coordinates changed their barriers by about 20% of their mean, and lowered 5 by over 0.1 eV. In a small cell, VASP's HSE06 repeated 172 sums of the two relaxation energies to 0.3% of their mean in the wider gaps, and to 0.5% in the narrower. In one more it ended in another electronic state, and was 55% higher. A barrier that rests on an extended curve is rough. Searching 61 defects again, with three times the random moves, found a lower state at 7 of their 183 stable charges (4%).", "definitions": "Q is the mass-weighted distance along the straight line from the higher charge's minimum (x = 0) to the lower's (x = 1). A charge's relaxation energy is its energy at the other's structure above its own minimum. Its phonon energy is from the cell's curvature along Q about that minimum, and its Huang–Rhys factor counts the phonons in its relaxation. A barrier on the curves is the least classical energy at which the two states meet, with the carrier at its band's edge. Tunnelling or a crossing off the line can make a real activation energy far lower, and a repulsive centre's field adds to it. Marcus's is (released − λ)²/4λ, for the mean relaxation energy λ, where the two are within twofold. A capture is inverted if it releases more than the final charge's relaxation energy. Light's energies are vertical ones, between the level and that band's edge. They're given where they lie in the gap and both charges keep the carrier on the defect, and don't show that it glows. A width is at half height, for a Gaussian. It takes one vibration along the line for all those in the cell, and so is narrower than they would give wherever soft and stiff ones both take part. A cross-section is for direct capture by many phonons alone, into one final structure, and is the coefficient over √(3kT/m), with the density-of-states mass. It leaves out capture through excited or hydrogen-like states, other vibrations, Auger capture and light, so a real one can be far larger. The carrier is taken to be in its band, though many oxides trap holes by themselves. A host's atom between the sites, with an empty site beside it, has sometimes just swung aside by about 1 Å, with its bonds whole. A small v is a vacancy.", "notes_with_values_in_HSE06_unless_they_name_another_method": ["In this host HSE06 traps a hole with no defect, about 0.11 eV from its band's edge. So a defect binds one only by as much as its level is deeper than that.", "Some of these results are doubtful; see the notes after them."], "band_gap_eV": {"HSE06": 5.72, "DD-r²SCAN": 6.58, "HISS": 6.58, "r²SCAN": 4.59}, "level_above_valence_band_eV": {"HSE06": 2.61, "DD-r²SCAN": 2.96, "HISS": 3.11, "r²SCAN": 1.8}, "distance_between_the_minima_u½Å": {"HSE06": 3.48, "DD-r²SCAN": 3.45, "HISS": 3.61, "r²SCAN": 2.69}, "longest_move_of_an_atom_Å": {"HSE06": 0.38, "DD-r²SCAN": 0.37, "HISS": 0.41, "r²SCAN": 0.19}, "part_of_each_relaxation_energy_from_ions_beyond_the_cell_eV": 0.28, "states": [{"charge": 3, "net_spin_μB": 0, "structure_in_HSE06": "One Lu lies on a 7-fold site of Hf, with 6 O at 2.12 to 2.33 Å and 1 C at 2.69 Å. One C lies between the sites, with 2 O at 1.28 Å, 1 Hf at 2.26 Å and 1 Lu at 2.69 Å. A 3-fold site of O is empty, 2.23 Å from the Lu and 1.31 Å from the C. Those two atoms are 2.69 Å apart. Of the host's other atoms, these have drawn apart: Hf–O from 2.14 to 3.07 Å.", "relaxation_energy_eV": {"HSE06": 1.33, "DD-r²SCAN": 1.39, "HISS": 1.46, "r²SCAN": 1.23}, "phonon_energy_meV": {"HSE06": 25, "DD-r²SCAN": 26, "HISS": 25, "r²SCAN": 35}, "Huang_Rhys_factor": {"HSE06": 45.0, "DD-r²SCAN": 46.0, "HISS": 50.0, "r²SCAN": 31.0}}, {"charge": 2, "net_spin_μB": 1, "structure_in_HSE06": "One Lu lies on a 7-fold site of Hf, with 6 O at 2.12 to 2.27 Å and 1 C at 2.65 Å. One C lies between the sites, with 2 O at 1.36 to 1.41 Å, 2 Hf at 2.29 to 2.49 Å and 1 Lu at 2.65 Å. Those two atoms are 2.65 Å apart. Of the host's other atoms, these have drawn apart: Hf–O from 2.14 to 3.14 Å.", "relaxation_energy_eV": {"HSE06": 1.38, "DD-r²SCAN": 1.44, "HISS": 1.55, "r²SCAN": 1.22}, "phonon_energy_meV": {"HSE06": 33, "DD-r²SCAN": 34, "HISS": 35, "r²SCAN": 33}, "Huang_Rhys_factor": {"HSE06": 37.0, "DD-r²SCAN": 38.0, "HISS": 39.0, "r²SCAN": 32.0}}], "electron_capture": {"reaction": "C_O–Lu_Hf(+3) + e⁻ → C_O–Lu_Hf(+2)", "centre": "attractive", "energy_released_eV": {"HSE06": 3.11, "DD-r²SCAN": 3.62, "HISS": 3.47, "r²SCAN": 2.79}, "barrier_rests_on_an_extended_curve_in": "HSE06, DD-r²SCAN and HISS", "Marcus's_barrier_eV": {"HSE06": 0.57, "DD-r²SCAN": 0.86, "HISS": 0.64, "r²SCAN": 0.5}, "emitted_light_eV": {"HSE06": 1.73, "DD-r²SCAN": 2.18, "HISS": 1.92, "r²SCAN": 1.57}, "its_width_at_0_K_eV": {"HSE06": 0.5, "DD-r²SCAN": 0.52, "HISS": 0.52, "r²SCAN": 0.54}, "absorbed_light_that_frees_the_carrier_eV": {"HSE06": 4.44, "DD-r²SCAN": 5.01, "HISS": 4.92, "r²SCAN": 4.01}, "doubts_on_the_cross_section": "An attractive centre often captures much faster through its hydrogen-like states.", "direct_multiphonon_cross_section_at_300_K_cm²": {"HSE06": 1.2e-22, "DD-r²SCAN": "under 1e-24", "HISS": 7.5e-24}, "in_HSE06": {"coupling_eV_per_u½Å": 0.0024, "coupling_taken_at": "C_O–Lu_Hf(+2)", "Sommerfeld_factor_at_300_K": 31.0, "coefficient_at_300_K_cm³_per_s": 1.1e-15, "cross_section_cm²": {"150 K": 1.6e-23, "450 K": 1.2e-21}, "its_activation_energy_near_300_K_eV": 0.12}}, "hole_capture": {"reaction": "C_O–Lu_Hf(+2) + h⁺ → C_O–Lu_Hf(+3)", "centre": "repulsive", "energy_released_eV": {"HSE06": 2.61, "DD-r²SCAN": 2.96, "HISS": 3.11, "r²SCAN": 1.8}, "barrier_on_the_curves_eV": {"r²SCAN": 0.08}, "Marcus's_barrier_eV": {"HSE06": 0.29, "DD-r²SCAN": 0.42, "HISS": 0.43, "r²SCAN": 0.07}, "emitted_light_eV": {"HSE06": 1.28, "DD-r²SCAN": 1.57, "HISS": 1.65, "r²SCAN": 0.57}, "its_width_at_0_K_eV": {"HSE06": 0.53, "DD-r²SCAN": 0.54, "HISS": 0.55}, "absorbed_light_that_frees_the_carrier_eV": {"HSE06": 3.99, "DD-r²SCAN": 4.4, "HISS": 4.66, "r²SCAN": 3.01}, "no_cross_section": "No usable electron–phonon coupling was obtained."}, "agreement_between_methods": {"the_level_lies": {"in the gap's lower half": "HSE06, DD-r²SCAN, HISS and r²SCAN"}, "the_lower_barrier_on_the_curves_is": {"the hole's": "HSE06, DD-r²SCAN, HISS and r²SCAN"}, "the_electron's_capture_is": {"inverted": "HSE06, DD-r²SCAN, HISS and r²SCAN"}, "the_hole's_capture_is": {"inverted": "HSE06, DD-r²SCAN, HISS and r²SCAN"}, "range_of_λ_among_the_hybrids_as_percent_of_its_mean": 10}, "atoms_in_HSE06": {"orbital_that_takes_the_carrier": "By Löwdin's projections at x = 0.5 and one k-point, which can make like atoms differ, it has 40% on C1 (mostly p), 13% on O1 (mostly p), 12% on Hf1 (mostly d), 11% on O2 (mostly p) and 9% on Hf2 (mostly d), and 2% on the half of the atoms that is furthest from the defect.", "bonds_and_near_distances_that_change_most_Å_from_+3_to_+2": ["Hf2–C1 2.971 → 2.493", "Hf3–O2 2.759 → 2.538", "O2–Hf1 2.438 → 2.218", "O2–C1 1.282 → 1.409", "O1–C1 1.276 → 1.363", "Hf2–O11 2.119 → 2.188"], "columns": "atom | place at x = 0, in Å from the defect's middle | move to x = 1, in Å | moments at x = 0 and 1, in μB | Bader charges likewise", "nearest_atoms": ["Lu1 | -0.65 0.93 -1.11 | 0.02 -0.03 0.00 | 0.00 0.01 | 2.23 2.23", "C1 | 0.47 -1.06 0.32 | 0.20 0.28 0.17 | 0.00 0.42 | 1.14 0.50", "O1 | 0.68 -0.98 -0.94 | -0.02 0.03 0.08 | 0.00 0.13 | -1.32 -1.30", "O2 | 0.92 -2.01 1.05 | -0.06 0.06 0.19 | 0.00 0.10 | -1.31 -1.28", "O3 | -1.29 2.30 -2.58 | 0.01 0.00 0.00 | 0.00 0.00 | -1.40 -1.40", "O4 | 1.25 1.78 -0.72 | -0.01 0.03 -0.04 | 0.00 0.00 | -1.38 -1.38", "O5 | -1.70 2.38 0.11 | 0.00 -0.01 0.00 | 0.00 0.00 | -1.41 -1.41", "O6 | -1.55 -0.33 -2.74 | -0.01 0.00 -0.01 | 0.00 0.00 | -1.42 -1.42", "Hf1 | -1.37 -1.38 1.59 | 0.11 -0.03 -0.04 | 0.00 0.13 | 2.66 2.66", "O7 | -2.19 -0.32 -0.02 | 0.03 -0.02 -0.01 | 0.00 0.01 | -1.41 -1.41", "Hf2 | 2.10 1.31 1.10 | -0.08 -0.07 -0.03 | 0.00 0.08 | 2.72 2.70", "O8 | -0.23 -0.67 3.16 | -0.01 0.00 0.08 | 0.00 0.00 | -1.38 -1.37", "O9 | 0.69 2.58 1.80 | -0.02 0.00 0.00 | 0.00 0.00 | -1.37 -1.37", "O10 | 3.05 -0.35 -0.11 | 0.06 -0.01 -0.01 | 0.00 0.02 | -1.40 -1.39", "Hf3 | 1.49 -1.70 3.73 | -0.01 0.00 -0.05 | 0.00 0.01 | 2.77 2.77", "O11 | 3.08 2.28 2.70 | -0.02 -0.02 0.00 | 0.00 0.00 | -1.39 -1.40"]}, "curves_in_HSE06": {"columns": "x | Q in u½Å | the cell's energy in eV above its own minimum, of C_O–Lu_Hf(+3) | of C_O–Lu_Hf(+2). Brackets mark a point that the curve leaves out, as one charge's electrons are changing their state there or before it, and a dash one that wasn't obtained.", "points": ["-1.60 | -5.58 | 2.644 | –", "-1.22 | -4.26 | 1.437 | (3.871)", "-0.82 | -2.84 | 0.610 | (2.750)", "-0.38 | -1.33 | 0.132 | 1.815", "0.00 | 0.00 | 0.000 | 1.097", "0.25 | 0.87 | 0.059 | 0.680", "0.50 | 1.74 | 0.242 | 0.332", "0.75 | 2.61 | 0.565 | 0.091", "1.00 | 3.48 | 1.048 | 0.000", "1.32 | 4.58 | 1.932 | 0.179", "1.57 | 5.47 | 2.900 | 0.632", "1.82 | 6.34 | 4.145 | 1.435", "2.06 | 7.18 | (5.687) | 2.641"]}, "host_crystal": {"primitive_cell_Å": ["5.1136 0.0000 -0.0068", "0.0000 5.1816 0.0000", "-0.8647 0.0000 5.2237"], "supercell_matrix": [[-1, 2, -1], [1, 2, 1], [2, -1, -1]], "nearest_image_Å": 12.4, "means_over_directions_in_r²SCAN": {"optical_permittivity": 4.55, "static_permittivity": 17.6, "mean_longitudinal_optical_phonon_meV": 83}, "masses_of_one_band_and_valley_in_HSE06": {"electron": {"density_of_states": 1.6, "harmonic_mean": 1.3}, "hole": {"density_of_states": 3.1, "harmonic_mean": 2.7}}}, "notes_on_the_results": {"notes_with_values_in_HSE06_unless_they_name_another_method": ["This C_O–Lu_Hf(+3) lies 0.04 eV above the lowest that was found at that charge. The level between the two charges' lowest states is at 2.64 eV from the valence band's edge.", "In C_O–Lu_Hf(+3), C has left its site.", "In C_O–Lu_Hf(+2), C has left its site.", "In r²SCAN an atom ended over 0.25 Å from its start, so the values are for another structure than HSE06's."]}, "run_times": ["HSE06 relaxation and search for lower electronic states in our DFT code, 3 runs (144 atoms): 30 to 37 s each on one H100.", "HSE06 in our DFT code: both charges' relaxations, the points of both curves, and the searches for lower electronic states (144 atoms): 239 s on one H100.", "HSE06 relaxation of the perfect supercell, and band edges in the primitive cell, in our DFT code (144 atoms): 19 s on one H200.", "HSE06 electron–phonon couplings with the band edges in our DFT code (144 atoms): 152 s on one H100.", "DD-r²SCAN in our DFT code: both charges' relaxations, the points of both curves, and the searches for lower electronic states (144 atoms): 292 s on one H100.", "DD-r²SCAN relaxation of the perfect supercell, and band edges in the primitive cell, in our DFT code (144 atoms): 17 s on one H200.", "HISS in our DFT code: both charges' relaxations, the points of both curves, and the searches for lower electronic states (144 atoms): 296 s on one H100.", "HISS relaxation of the perfect supercell, and band edges in the primitive cell, in our DFT code (144 atoms): 49 s on one H200.", "r²SCAN in our DFT code: both charges' relaxations, the points of both curves, and the searches for lower electronic states (144 atoms): 1,566 s on 32 vCPUs (AMD EPYC 9755).", "r²SCAN relaxation of the perfect supercell, and band edges in the primitive cell, in our DFT code (144 atoms): 20 s on 32 vCPUs (AMD EPYC)."]}